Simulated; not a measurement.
{"material": "ZrO2 with Ga on 6.25% of the cation sites and compensating vacancies on 1.56% of the O sites, as a (111) film at +3% biaxial strain", "series": ["Fluorite oxides with 2 Ga on cation sites and 1 anion vacancy, in a cell of 32 formula units, as a (111) film at +3% strain: the host changes", "ZrO2 with 2 X on cation sites and 1 anion vacancy, in a cell of 32 formula units, as a (111) film at +3% strain: the element X changes", "ZrO2 with 2 Ga on cation sites and 1 anion vacancy, in a cell of 32 formula units, as a (111) film: the strain changes"], "method": "Plane-wave PAW DFT in our DFT code, with static nuclei, in a neutral periodic cell of 32 formula units, Zr30Ga2O63. Structures were searched with the learned potential PET-MAD, which also proposed the steps, and relaxed on r²SCAN+rVV10's forces at the k-point (¼, ¼, ¼). Values in r²SCAN, PBEsol and LDA are each relaxed again in that functional, on its own lattice, and HSE06's are single points on the r²SCAN+rVV10 structures. Energies, gaps and charges are taken on four k-points that include Γ, after a search for lower electronic states, which also tries spin in the main method, and in the others if the gap is narrow. A gap is between the last filled and the first empty level there, a defect's included. The smooth cutoff is centred at 570 eV, or 510 eV in HSE06. The film is a bulk cell with no surfaces, whose plane is held at this strain from the same composition's stress-free polar phase (positive is tensile). It can stretch and shear out of that plane. The polar phase's long axis is a, its polar and spacer layers alternate along b, and its polar axis is c. Space groups are those of the pure oxides. The starting state was tested for a plateau by relaxing its atoms further, towards 0.001 eV/Å, and then its cell if they moved, and any fall of over 0.5 meV per formula unit was kept. The reversed states and any minimum on a route weren't tested so. The cations are in one fixed quasi-random arrangement. Coordinations are Hoppe's effective ones, with their weighted bond lengths. The dopants' and vacancies' sites aren't searched again in the reversed state, so it can differ in energy. Uniform reversal is a climbing elastic band on which the rows of anions along c are held in step, as is the ions' net shift along a and b. The atoms are otherwise free. A barrier is its top over the starting state. That top wasn't tested for a second unstable direction, so a lower way may lie beside it. The polarisation is half the charge that a reversal moves along c, by Berry phases. Those phases, and the images' and the reversed state's energies, are at (¼, ¼, ¼). The steepest slope is the field along c at which the band's own path would run downhill throughout. Nothing is relaxed in a field, so it only estimates the intrinsic coercive field. Real films switch by nuclei and moving walls, at lower fields.", "known_errors": ["The checks against measurements give mean differences, for r²SCAN+rVV10 unless another method is named. Our marks were set beforehand. A value's is in brackets, and changes between compositions or stresses have to be within 50% of their size, with 80% going the right way.", "The polarisation by the tetragonal route, against spontaneous ones inferred from Y-doped HfO2 films: 12% off on 3 values (mark 20%). This met our marks.", "That polarisation, against √3 times the remanent one of (111) HfO2 films with Ce, Y or Zr: 2.1 times as large on 5 values (mark 20%); the changes are 46% off; 2 of 2 go the right way. This missed our marks. A remanent value counts only the part of a film that is polar and switches.", "The steepest slope of a uniform reversal's energy against its polarisation, on the route where it's least, against the coercive fields along c of (111) HfO2 films with Ce, Y or Zr: 7.7 times as large on 5 values (mark 50%). This missed our marks. Films switch by nuclei and moving walls.", "Barriers have no measured values. Other dopants weren't checked, nor the effects of vacancies or strain.", "VASP's r²SCAN+rVV10 differs by 4% on 22 barriers (of 74 meV per formula unit on average).", "In undoped crystals, on 24 barriers (of 106 meV per formula unit on average), the differences from the RPA are 5% for r²SCAN+rVV10, 7% for r²SCAN, 5% for PBEsol, 9% for LDA and 12% for HSE06.", "The free path is searched twice, the second time harder, and the lower sound one is kept. ", "Our DFT code warns that the Berry phases' mesh is coarse, but 2×2×4 k-points changed 15 polarisations by 0.3% at most.", "Another quasi-random arrangement of the dopants changed 48 uniform barriers by 11% on average, and 37 meV per formula unit at most."], "doubts": ["Some of these results are doubtful; see the notes after them."], "starting_state": {"r²SCAN+rVV10": {"a_b_c_A": [5.313, 5.123, 5.107], "angles_deg": [92.3, 92.6, 92.1], "volume_per_cation_site_A3": 34.66, "by_element": {"Ga": {"coordination": 4.9, "bond_A": 1.965, "bader_charge_e": 2.0}, "Zr": {"coordination": 6.4, "bond_A": 2.141, "bader_charge_e": 2.69}, "O": {"coordination": 3.2, "bond_A": 2.132, "bader_charge_e": -1.34}}, "mean_anion_shifts_from_fluorite_A": {"tetragonal_along_a": 0.374, "polar_along_c": 0.181, "antipolar_along_c": 0.229}, "mean_stress_in_the_plane_GPa": 5.0}, "gap_eV": {"r²SCAN+rVV10": 3.99, "HSE06": 5.12}}, "uniform_reversal": {"by the tetragonal structure": {"motion": "The threefold oxygens go back through their fluorite sites, and the same layers end polar.", "no_band_to_a_reversed_state": "In r²SCAN+rVV10 the reversed state relaxed to a structure nearer to the tetragonal phase. It ended 0.26 Å rms from the pure tetragonal phase, with 0 atoms over 0.7 Å from its sites, and 9% of the way to the antipolar phase.", "r²SCAN+rVV10": {"tetragonal_minimum": "a distorted one, in which only 53% of the Hf and Zr that could have eight bonds keep them", "anions'_mean_travel_against_the_cations_A": 0.179, "effective_charge_of_an_anion_over_that_travel_e": -1.95, "images": {"charge_switched_uC_per_cm2": [0.0, 4.3, 9.2, 14.7, 21.1, 26.6, 31.8], "energy_meV_per_formula_unit": [0.0, 3.0, 7.6, 9.1, 5.7, -1.8, -6.2], "largest_force_left_eV_per_A": 0.04}}, "top": {"r²SCAN+rVV10": {"a_b_c_A": [5.291, 5.127, 5.114], "angles_deg": [92.2, 92.7, 92.3], "volume_per_cation_site_A3": 34.59, "by_element": {"Ga": {"coordination": 4.4, "bond_A": 1.93, "bader_charge_e": 1.99}, "Zr": {"coordination": 6.1, "bond_A": 2.132, "bader_charge_e": 2.69}, "O": {"coordination": 3.0, "bond_A": 2.119, "bader_charge_e": -1.34}}, "mean_anion_shifts_from_fluorite_A": {"tetragonal_along_a": 0.345, "polar_along_c": 0.094, "antipolar_along_c": 0.116}, "mean_stress_in_the_plane_GPa": 4.8}, "gap_eV": {"r²SCAN+rVV10": 4.12, "HSE06": 5.25}}}, "with the layers changing roles": {"motion": "The spacer layers turn polar as the polar ones turn into spacers. Halfway is the Pbcn structure, or the tetragonal one where the antipolar shift vanishes.", "no_band_to_a_reversed_state": "In r²SCAN+rVV10 the reversed state relaxed to a structure nearer to the tetragonal phase. It ended 0.26 Å rms from the pure tetragonal phase, with 0 atoms over 0.7 Å from its sites, and 9% of the way to the antipolar phase."}, "across the cation planes": {"motion": "The threefold oxygens go on through a plane of cations, by the Pbcm structure. That moves charge the opposite way to the other two routes.", "no_band_to_a_reversed_state": "In r²SCAN+rVV10 the reversed state relaxed to a structure nearer to the tetragonal phase. It ended 0.26 Å rms from the pure tetragonal phase, with 0 atoms over 0.7 Å from its sites, and 24% of the way to the polar phase."}}, "notes_on_the_results": {"doubts": ["The cell that is listed as the polar phase is strongly distorted, and lies 27% of the way to the monoclinic phase. The other energies count from it.", "In r²SCAN, the polar phase distorted past our own limits for counting it as that phase, or changed its variant. It ended 0.26 Å rms from the pure polar phase, with 3 atoms over 0.7 Å from its sites, and 30% of the way to the monoclinic phase.", "In PBEsol, the polar phase distorted past our own limits for counting it as that phase, or changed its variant. It ended 0.26 Å rms from the pure polar phase, with 4 atoms over 0.7 Å from its sites, and 29% of the way to the monoclinic phase.", "In LDA, the polar phase distorted past our own limits for counting it as that phase, or changed its variant. It ended 0.26 Å rms from the pure polar phase, with 4 atoms over 0.7 Å from its sites, and 27% of the way to the monoclinic phase."]}, "run_times": ["tighter r²SCAN+rVV10 relaxations of the phases in our DFT code, 6 runs (95 atoms): 49 to 68 s each on 8 vCPUs (AMD EPYC, AMD EPYC 9755).", "one route's r²SCAN+rVV10 relaxations and elastic bands in our DFT code, with starts and steps from PET-MAD, 3 runs (95 atoms): 362 to 1,019 s each on 8 vCPUs (AMD EPYC 9755).", "r²SCAN+rVV10 single points in our DFT code, with a search for lower electronic states and Bader charges (95 atoms): 1,517 s on 8 vCPUs (Intel Xeon Platinum 8488C).", "the phases, bands and saddle relaxed again in r²SCAN, in our DFT code, with steps from PET-MAD (95 atoms): 286 s on 8 vCPUs (AMD EPYC 9755).", "tighter r²SCAN relaxations of the phases in our DFT code (95 atoms): 180 s on 8 vCPUs (AMD EPYC 9755).", "r²SCAN single points in our DFT code, with a search for lower electronic states (95 atoms): 270 s on 8 vCPUs (AMD EPYC 9755).", "the phases, bands and saddle relaxed again in PBEsol, in our DFT code, with steps from PET-MAD (95 atoms): 362 s on 8 vCPUs (Intel Xeon Platinum 8488C).", "tighter PBEsol relaxations of the phases in our DFT code (95 atoms): 126 s on 8 vCPUs (AMD EPYC 9755).", "PBEsol single points in our DFT code, with a search for lower electronic states (95 atoms): 73 s on 8 vCPUs (AMD EPYC 9755).", "the phases, bands and saddle relaxed again in LDA, in our DFT code, with steps from PET-MAD (95 atoms): 270 s on 8 vCPUs (AMD EPYC 9755).", "tighter LDA relaxations of the phases in our DFT code (95 atoms): 121 s on 8 vCPUs (AMD EPYC 9755).", "LDA single points in our DFT code, with a search for lower electronic states (95 atoms): 50 s on 8 vCPUs (AMD EPYC 9755).", "HSE06 single points in our DFT code, with a search for lower electronic states (95 atoms): 42 s on one H100.", "r²SCAN+rVV10 single points in our DFT code, with a search for lower electronic states and Berry phases (95 atoms): 369 s on 8 vCPUs (AMD EPYC 9755)."]}